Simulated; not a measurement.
{"formula": "CuInO2", "space_group": "R-3m", "property": "the electronic and static permittivities, Born charges and optical vibrations at Γ", "method": {"name": "the dielectric response, starting from the crystal as relaxed in HSEsol", "program": "our DFT code", "run_in": "HSEsol", "as_run": ["Our DFT code calculated the response to a field and the vibrations at Γ by perturbation theory in HSEsol, for the relaxed crystal."], "by_quantity": ["birefringence: HSEsol, of the electrons alone, at long wavelengths; in size", "refractive index: HSEsol, of the electrons alone, at long wavelengths"], "in_general": "Perturbation theory gives the electronic permittivity and, except in most magnets, the Born charges. Where it can't take the ground state's functional, another stands in. Harmonic vibrations give the ions' part. Against measurements, r²SCAN's electronic permittivity was typically 5% off (HSE06's 2%), at worst 31% high or 66% low, and the top frequency 3%. Across 120 crystals, r²SCAN's static permittivity was typically 4% off below 20, and 21% above. Our DFT code gives the electrons' response and force constants. A repeat uses VASP. Our own scripts take slopes where runs give only forces or Berry phases, impose symmetry and sum rules, find the modes, and apply Gonze and Lee's formulas."}, "notes": ["Our DFT code calculated the response to a field and the vibrations at Γ by perturbation theory in HSEsol, for the relaxed crystal."], "values": {"electronic_permittivity": 4.41, "static_permittivity": 7.6, "refractive_index": 2.099, "birefringence": 0.18, "lowest_optical_vibration_at_Γ_in_cm⁻¹": 129, "highest_vibration_at_Γ_without_the_longitudinal_shift_in_cm⁻¹": 697, "highest_vibration_at_Γ_with_the_longitudinal_shift_in_cm⁻¹": 744}, "structure": {"cell": {"a": 3.279, "c": 17.178}, "sites": [["Cu", "3a", 0, 0, 0], ["In", "3b", 0, 0, 0.5], ["O", "6c", 0, 0, 0.1058]], "relaxed_in": "HSEsol", "starting_structure": "a measured one from the Crystallography Open Database"}, "notes_on_the_results": {"notes": ["Electronic permittivity ε∞, with the ions held: 4.66 in the plane of a and b and 3.91 along c, with a mean of 4.41. Well below the gap and above the vibrations, the mean gives a refractive index of 2.099, and the birefringence is 0.180, with the lower index for a field along c.", "Born charges in e, as means over directions: Cu +0.70 (principal values +0.30, +0.30 and +1.49), In +3.26 (principal values +2.73, +3.53 and +3.53), O −1.98.", "Static permittivity, with the ions free and the cell held: 8.38 in the plane of a and b and 5.97 along c, with a mean of 7.57. Of the 3.16 that the ions add to the mean, 2.32 comes from the vibration at 387 cm⁻¹ (kinetic energy 83% O and 15% In) and 0.45 from that at 638 cm⁻¹ (77% O and 21% Cu). The lowest vibration that adds 0.1 or more is at 129 cm⁻¹ (68% Cu and 30% In), and adds 0.16. The polar vibrations' mean frequency, weighted by what each adds and taken over inverse squares, is 329 cm⁻¹.", "Optical vibrations at Γ, without the longitudinal shift, in cm⁻¹: 129* (×2), 280*, 354 (×2), 387* (×2), 638*, 697. Those marked * are infrared-active. The lowest one's kinetic energy is 68% Cu and 30% In, and the highest one's 100% O. With the field that a long polar wave brings, the highest frequency in any direction is 744 cm⁻¹, and that vibration's kinetic energy is 81% O and 15% Cu."]}, "run_times": {"this_calculation": ["Our DFT code, HSEsol DFPT Γ-point phonons with their ground state (4 atoms, 500 k-points): 11 min on 16 vCPUs (Intel Xeon).", "Our DFT code, HSEsol single point (4 atoms, 196 k-points): 41 s on 16 vCPUs (AMD EPYC).", "Our DFT code, HSEsol DFPT permittivity and Born charges with their ground state (4 atoms, 196 k-points, 256-point k-mesh for the field's response in a reduced basis, 4×4×4 k-mesh for the exact exchange in that response): 10 min on 16 vCPUs (Intel Xeon).", "Together these used 5.9 vCPU-hours."]}}